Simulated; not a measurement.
{"formula": "CaB2O2(OH)4", "space_group": "C2/c", "property": "Seebeck coefficient against doping and temperature", "of": {"carriers": "electrons"}, "method": {"name": "Boltzmann equation at a constant relaxation time, on r²SCAN's bands with spin–orbit coupling", "program": "The DFT code and BoltzTraP2 26.3.1", "known_error": "In our only tests with gaps over 1 eV in r²SCAN, on three oxides and TiCoSb, whose gaps reach 2.2 eV, it fell short of all 14 measured coefficients, typically by a third."}, "notes": ["BoltzTraP2 interpolated the bands from 227 k-points that symmetry leaves distinct, and misses further points near the edges by about 2 meV.", "Each mass is that of one parabolic band with as many electrons and the same conductivity or Seebeck coefficient.", "The values without an axis are for grains of all orientations side by side. In so low a symmetry the axes are the conductivity's principal ones, which are found anew at each doping and temperature.", "While one sign of carrier conducts, the coefficient depends on how the relaxation time changes with energy, and not on its length. The second set of values has scattering in proportion to the density of states, which in doped crystals missed measurements by more, nearly always falling short, and sometimes had the wrong sign.", "The highest power factor is sought among the dopings of 10¹⁷ to 10²¹ per cm³ that give the coefficient the carriers' own sign, and leave the Fermi level within 0.5 eV of the gap.", "Doping only moves the Fermi level in the static crystal's bands, which is crude at 10²¹ per cm³. Phonon drag and polarons are left out, and whether the crystal can be so doped or so heated isn't calculated.", "The remaining notes are on the crystal's structure and ground state.", "The gap in r²SCAN is typically 20 to 30% too narrow, by our tests."], "caution": "Some of these results are doubtful; see the notes after them.", "values": {"net_doping_per_cm3": [1e+18, 1e+19, 1e+20, 1e+21], "seebeck_coefficient_microvolt_per_K": {"300 K": [-418, -226, -76, null], "600 K": [-508, -312, -135, null], "900 K": [-562, -365, -179, null]}, "seebeck_coefficient_with_scattering_by_density_of_states_microvolt_per_K": {"300 K": [-368, -182, -49, null], "600 K": [-459, -264, -96, null], "900 K": [-510, -314, -133, null]}, "seebeck_coefficient_by_axis_microvolt_per_K": {"best conducting": {"300 K": [-418, -226, -76, null], "600 K": [-508, -312, -135, null], "900 K": [-562, -365, -179, null]}, "second": {"300 K": [-417, -226, -75, null], "600 K": [-507, -311, -134, null], "900 K": [-564, -367, -181, null]}, "third": {"300 K": [-418, -227, -77, null], "600 K": [-510, -314, -137, null], "900 K": [-560, -363, -177, null]}}, "conductivity_over_relaxation_time_1e18_per_ohm_m_s": {"300 K": [0.05, 0.49, 4.7, null], "600 K": [0.048, 0.48, 4.6, null], "900 K": [0.046, 0.46, 4.5, null]}, "conductivity_over_relaxation_time_by_axis_1e18_per_ohm_m_s": {"best conducting": {"300 K": [0.053, 0.53, 5.0, null], "600 K": [0.051, 0.51, 4.9, null], "900 K": [0.049, 0.49, 4.8, null]}, "second": {"300 K": [0.049, 0.48, 4.6, null], "600 K": [0.047, 0.47, 4.5, null], "900 K": [0.045, 0.45, 4.4, null]}, "third": {"300 K": [0.047, 0.47, 4.6, null], "600 K": [0.046, 0.46, 4.5, null], "900 K": [0.045, 0.45, 4.3, null]}}, "fermi_level_above_the_conduction_band_bottom_eV": {"300 K": [-0.06, 0.01, 0.13, null], "600 K": [-0.18, -0.05, 0.12, null], "900 K": [-0.31, -0.13, 0.09, null]}, "conductivity_mass_in_electron_masses": {"300 K": [0.57, 0.57, 0.59, null], "600 K": [0.59, 0.59, 0.61, null], "900 K": [0.61, 0.61, 0.63, null]}, "seebeck_mass_in_electron_masses": {"300 K": [0.56, 0.56, 0.57, null], "600 K": [0.56, 0.56, 0.57, null], "900 K": [0.57, 0.57, 0.57, null]}, "highest_power_factor_over_relaxation_time_1e10_W_per_m_K2_s": {"300 K": 3.1, "600 K": 8.5, "900 K": 15}, "doping_at_that_power_factor_per_cm3": {"300 K": 4e+19, "600 K": 1e+20, "900 K": 2e+20}, "seebeck_coefficient_at_that_power_factor_microvolt_per_K": {"300 K": -131, "600 K": -135, "900 K": -139}, "gap_of_these_bands_eV": 6.37}, "structure": {"cell": {"a": 10.02, "b": 9.524, "c": 4.42, "beta": 90.97}, "sites": [["Ca", "4e", 0, 0.2101, 0.25], ["H", "8f", 0.1149, 0.4759, 0.369], ["H", "8f", 0.2025, 0.2801, 0.7262], ["B", "8f", 0.2082, 0.0689, 0.8113], ["O", "8f", 0.1429, 0.2007, 0.7061], ["O", "8f", 0.142, 0.4166, 0.1997], ["O", "8f", 0.1669, 0.049, 0.1238]], "relaxed_in": "r²SCAN", "starting_structure": "a measured one from the Crystallography Open Database"}, "ground_state": {"method": "r²SCAN", "program": "dft", "energy_above_hull_meV_per_atom": 1, "magnetic_order": "none"}, "notes_on_the_results": {"notes": ["The bands have a gap of 6.37 eV, against a gap of 6.37 eV without spin–orbit coupling.", "Within 0.3 eV of their bottom, the conduction bands have minima at Γ (one valley).", "A null Seebeck coefficient at one doping is where the Fermi level would lie over 0.5 eV beyond the gap, which wasn't calculated."]}, "run_times": {"this_property": ["r²SCAN+SOC single point with band energies, 3 runs (26 atoms, 40 k-points): from 13 s (bands at 52 k-points) to 42 s (bands at 160 k-points) on 16 vCPUs (AMD EPYC), summing to 75 s.", "BoltzTraP2, band interpolation and Boltzmann transport (26 atoms, 14 bands, 227 irreducible k-points): 7 s on 4 vCPUs (AMD EPYC).", "BoltzTraP2, band interpolation and search for valleys (26 atoms, 14 bands, 227 irreducible k-points): 3 s on 4 vCPUs (AMD EPYC).", "Together these used 21 vCPU-minutes."]}}